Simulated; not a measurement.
{"formula": "Cr2PaTiO8", "space_group": "I-4m2", "property": "magnetic ground state among collinear orders", "method": {"name": "r²SCAN+U (U = 1 eV on Cr and 1.4 eV on Ti)", "program": "dft", "known_error": "On oxides and halides with a U in our tests, it told rightly whether a magnet has a net moment or is an antiferromagnet in 158 of 184, missed measured ordered moments by 0.3 μB on average, and gave an order to 10 of 11 that really have none."}, "notes": ["The moments are spins alone, and a site's is that within a sphere whose radius is about 0.4 of its atom's shortest bond.", "A label such as Cr1 counts that element's sites, in the structure's order.", "The values with spin–orbit coupling rest on a further run, with no atom moved and the spins started along c. All the others leave it out.", "Few compounds of Pa have been made, so a missing competing phase is likelier than usual.", "In our tests on oxides, the gap in r²SCAN with a U missed measured ones by 0.5 eV on average, and was about as often too wide as too narrow."], "caution": "Some of these results are doubtful; see the notes after them.", "values": {"magnetic_order": "ferromagnetic", "kind_of_order_is_decided_in_this_method": true, "net_moment_μB_per_formula_unit": 5.0, "magnetisation_T": 0.41, "site_moments_μB": {"Cr1": 1.49, "Cr2": 2.23, "Pa": 0.05, "Ti": 0.14}, "with_spin_orbit": {"sizes_of_spin_moments_μB": {"Cr": {"from": 1.49, "to": 2.23}}, "net_spin_moment_μB_per_formula_unit": 5.0}, "without_it_on_the_same_k_points": {"sizes_of_spin_moments_μB": {"Cr": {"from": 1.49, "to": 2.23}}, "net_spin_moment_μB_per_formula_unit": 5.0}, "list_of_orders": [{"order": "parallel spins", "energy_meV_per_magnetic_atom": 0}, {"order": "spins opposed in 1/4 of the Cr1–Cr2 pairs at 3.70 Å, half of the Cr1–Cr1 pairs at 5.71 Å and 1/4 of the Cr1–Cr2 pairs at 5.90 Å", "energy_meV_per_magnetic_atom": 3.9}, {"order": "spins opposed in 1/4 of the Cr1–Cr2 pairs at 3.70 Å, half of the Cr1–Cr1 pairs at 5.71 Å and 3/4 of the Cr1–Cr2 pairs at 5.90 Å", "energy_meV_per_magnetic_atom": 6.1}, {"order": "spins opposed in all of the Cr1–Cr2 pairs at 3.70 Å, none of the Cr1–Cr1 pairs at 5.71 Å and all of the Cr1–Cr2 pairs at 5.90 Å", "energy_meV_per_magnetic_atom": 10.4}]}, "structure": {"cell": {"a": 6.65, "c": 6.493}, "sites": [["Cr", "2a", 0, 0, 0], ["Cr", "2c", 0, 0.5, 0.25], ["Pa", "2b", 0, 0, 0.5], ["Ti", "2d", 0, 0.5, 0.75], ["O", "8i", 0.1955, 0, 0.1834], ["O", "8i", 0.3227, 0, 0.5314]], "relaxed_in": "r²SCAN+U (U = 1 eV on Cr and 1.4 eV on Ti)", "starting_structure": "a calculated one from the Alexandria database"}, "ground_state": {"method": "r²SCAN+U", "program": "dft", "energy_above_hull_meV_per_atom": 267}, "notes_on_the_results": {"notes": ["By their coarse meshes of k-points, the list's energies can be several meV off.", "This is the lowest state found from nine collinear starts. The list's distances and energies, per Cr, are from rougher runs with fewer k-points, on the structure relaxed from parallel spins. With the two compared states relaxed and with the full k-points, the best other state of short period (spins opposed in 1/4 of the Cr1–Cr2 pairs at 3.70 Å, half of Cr1–Cr1 at 5.71 Å and 3/4 of Cr1–Cr2 at 5.90 Å) lies 6.0 meV per Cr higher. An order that turns over less often, as with two layers up and two down, or unevenly, as with one spin in four, lies closer to parallel spins, at +4.0 meV per Cr with the full k-points, but isn't counted as the best other state. The gap depends on the magnetic order: on the k-points of the final runs in r²SCAN+U, an order with opposed spins at +6.0 meV per Cr has a gap about 0.3 eV wider than the given order's. The list leaves out further states, from +6.5 up.", "The electrons with a U may settle in several states, and this is the lowest that a search found in this cell."]}}